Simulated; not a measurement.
{"formula": "Ba2CuAl", "space_group": "Amm2", "property": "electric field gradients and quadrupole couplings", "method": {"name": "r²SCAN", "program": "dft", "known_error": "In our tests on 74 crystals, 83 quadrupole couplings of various elements lay typically 10% from the measured ones, and within 25% four times in five, though small ones can be far off."}, "notes": ["The gradients are for atoms at rest. Vzz is the tensor's principal value of largest size. A coupling is the size of eQVzz/h, for the isotope's tabulated quadrupole moment Q (Stone, IAEA, INDC(NDS)-0833, 2021). A site's number counts its element's sites in the structure's order."], "caution": "Some of these results are doubtful; see the notes after them.", "structure": {"cell": {"a": 4.616, "b": 5.421, "c": 10.993}, "sites": [["Ba", "2a", 0, 0, 0], ["Ba", "2b", 0.5, 0, 0.3058], ["Cu", "2a", 0, 0, 0.6889], ["Al", "2b", 0.5, 0, 0.6226]], "relaxed_in": "r²SCAN", "starting_structure": "a calculated one from the Alexandria database"}, "values": {"sites": {"Ba1": {"Vzz_1e21_V_per_m2": -6.0, "asymmetry": 0.53, "isotope": "137Ba", "quadrupole_coupling_size_MHz": 34.2, "highest_NQR_line_MHz": 17.9}, "Ba2": {"Vzz_1e21_V_per_m2": 10.2, "asymmetry": 0.56, "isotope": "137Ba", "quadrupole_coupling_size_MHz": 58.3, "highest_NQR_line_MHz": 30.6}, "Cu": {"Vzz_1e21_V_per_m2": -3.78, "asymmetry": 0.14, "Vzz_axis": "along a", "isotope": "63Cu", "quadrupole_coupling_size_MHz": 20.1, "highest_NQR_line_MHz": 10.1}, "Al": {"Vzz_1e21_V_per_m2": -2.13, "asymmetry": 0.35, "isotope": "27Al", "quadrupole_coupling_size_MHz": 7.56, "highest_NQR_line_MHz": 2.21}}}, "ground_state": {"method": "r²SCAN", "program": "dft", "energy_above_hull_meV_per_atom": 80, "magnetic_order": "none"}, "notes_on_the_results": {"notes": ["By Löwdin's projections, Cu's d orbitals hold 9.75 electrons, and dxy + dx²−y² − (dxz + dyz)/2 − dz² is +0.05, with z along the axis of Vzz. These counts move charge from anions to cations, so they compare only between sites with like neighbours, and to about 0.03 electron. A positive imbalance makes Vzz more positive, but uneven p orbitals, which aren't counted, often outweigh it.", "At Ba1, Ba2 and Al, a coarser mesh of k-points may change the gradient by up to a quarter, or by 0.04 × 10²¹ V/m² where it is small.", "The remaining notes are on the crystal's structure and ground state.", "Another structure of this formula, one from Alexandria in space group R3m, lies 18 meV per atom below the crystal."]}, "run_times": {"this_property": ["r²SCAN single point with electric field gradients, 2 runs (4 atoms): 19 s (3,024 k-points) and 39 s (7,680 k-points) on 16 vCPUs.", "r²SCAN single point (4 atoms, 1,440 k-points): 78 s on 4 vCPUs (Intel Xeon).", "Together these used 21 vCPU-minutes."]}}